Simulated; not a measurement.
{"formula": "Co5Rh", "space_group": "C2/m", "property": "magnetocrystalline anisotropy and orbital moments", "method": {"name": "r²SCAN with spin–orbit coupling, in the projected form, by second variation, summed by tetrahedra, without the spins' canting", "program": "dft", "known_error": "On 20 ferromagnetic metals in our tests, given their measured structures and orders, it had the measured easy direction for 16 and the anisotropy constant within a factor of two for 10, but another order can reverse its sign. r²SCAN has no unique form for spins that can tilt. On 60 random magnets with small cells, in the DFT code but with smearing, older PAW data and coarser k-meshes, the spin–orbit part in its multicollinear form, which we trust less, differed from the projected form's by a median of 21%, and had the other sign for 6."}, "notes": ["The anisotropy field is 2K/M, the magnetic hardness is √(K/μ₀M²), and the bound on the energy product is for a coercivity as large as that field.", "The anisotropy is for 0 K, and includes the dipolar energy. We haven't tested the orbital moments against measurements.", "An element's sites are numbered as they come in the structure.", "The remaining notes are on the crystal's structure and ground state.", "r²SCAN puts the magnetic metals Cr, Fe and Co too low in energy beside many of their compounds, so one that has been made can seem unstable, most of all where that element is among its competing phases.", "r²SCAN can give a metal moments that are too large, or that the real one lacks, and can choose the wrong order."], "caution": "The crystal's structure or ground state is in some doubt; see the notes after the results.", "structure": {"cell": {"a": 9.033, "b": 2.826, "c": 5.759, "beta": 108.52}, "sites": [["Co", "2a", 0, 0, 0], ["Co", "4i", 0.3229, 0, 0.6732], ["Co", "4i", 0.3311, 0, 0.1522], ["Rh", "2c", 0, 0, 0.5]], "relaxed_in": "r²SCAN", "starting_structure": "a calculated one from the Alexandria database"}, "values": {"anisotropy_constant_MJ_per_m3": 0.11, "anisotropy_energy_meV_per_magnetic_atom": 0.0099, "easy_axis": "[1 0 0.93]", "hard_axis": "b", "direction_is_clear_of_the_k_point_error": true, "anisotropy_field_T": 0.16, "magnetic_hardness_parameter": 0.21, "bound_on_the_energy_product_kJ_per_m3": 208, "spin_magnetisation_T": 1.8, "orbital_moments_μB": {"spins along [1 0 0.93]": {"Co2": 0.076, "Co3": 0.073, "Co1": 0.07, "Rh": 0.065}, "spins along [−0.21 0 1]": {"Co2": 0.077, "Co3": 0.068, "Co1": 0.073, "Rh": 0.063}}}, "ground_state": {"method": "r²SCAN", "program": "dft", "energy_above_hull_meV_per_atom": 10, "magnetic_order": "ferromagnetic"}, "notes_on_the_results": {"notes": ["Spin–orbit coupling is added to the collinear state by second variation. In r²SCAN the spin moments within atomic spheres are Co2 2.11, Co3 2.11, Co1 2.07, Rh 0.88 μB. The magnetic atoms are taken to be those of Co2, Co3 and Co1.", "The easiest direction is [1 0 0.93]. Spins along [−0.21 0 1] cost 0.0099 meV per magnetic atom more, and along b, the hardest, 0.0247. The barrier between the first two is K = 0.114 MJ/m³, to within about 0.050 from the k-points and how they are summed.", "In meV per magnetic atom, the energy along [−0.21 0 1] less that along [1 0 0.93] is made of +0.0137 from spin–orbit coupling in second variation with smearing, −0.0028 from removing the smearing and −0.0010 from the dipolar fields between the atoms (without a sample's shape). Half the change in each element's spin–orbit energy is Co +0.0153, Rh −0.0021. That splits what two elements cause together equally between them, and would add up to the first part if second order were exact.", "Orbital moments are means over a site's atoms, projected on orthogonalised (Löwdin) atomic orbitals, in second variation, and positive where parallel to the atom's spin.", "The dipolar part is summed over the spin density of the run without spin–orbit coupling. It leaves out each atom's field on itself, taking an atom to be all the points that lie nearest to it.", "In its projected form, r²SCAN sees the spin density only along the direction that is being tested, so a tilt of the spins away from that direction has no exchange field. Symmetry lets the spins cant when they lie along some of these directions. The projected form leaves out the energy of that canting, which can exceed the whole anisotropy, and reverse its sign.", "The finest k-mesh has 5,120 points. The directions' energies are summed on it by tetrahedra, which have no smearing but converge more slowly with the k-mesh. The density, the spin and orbital moments and the elements' shares have a Gaussian smearing of 0.1 eV. The PAW data and the cutoff, of 561 eV, are the defaults of the DFT code.", "The remaining notes are on the crystal's structure and ground state.", "The crystal's relaxation began in space group Cm with 6 atoms in the primitive cell, and ended within 0.03 Å of the higher symmetry of space group C2/m.", "The ground state leaves out spin–orbit coupling, which is strong on Rh, and can change or remove the moments, and with them the order and any gap."]}, "run_times": {"this_property": ["r²SCAN single point (6 atoms, 640 k-points, spin-polarised): 86 s on 4 vCPUs (Intel Xeon).", "NumPy and SciPy, dipolar sum over the spin density: 5 s on 4 vCPUs (Intel Xeon).", "r²SCAN single point with force-theorem magnetic anisotropy, continued from the converged state (6 atoms, 640 k-points, 5,120-point k-mesh for the non-self-consistent bands, spin-polarised): 16 min on 4 vCPUs (Intel Xeon).", "Together these used 68 vCPU-minutes."]}}